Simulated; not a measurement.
{"formula": "Mg8Pt4B", "space_group": "Fd-3m", "property": "phonon spectrum", "method": {"name": "harmonic phonons by finite displacements in r²SCAN", "program": "The DFT code for the forces and phonopy 4.13 for the interpolation, with our own scripts for the force constants and sums", "known_error": "In our tests on crystals that r²SCAN makes metals without moments, the entropy at 298 K was typically 2% from the measured one and at worst 13% too low (13 crystals), the highest optical frequency at Γ, without any longitudinal shift, typically 4% and at worst 14% (14), and the zone's boundary wasn't tested."}, "notes": ["The force constants are from frozen waves at 3 distinct wavevectors, on a superlattice that is at least 17 Å across.", "The electrons are smeared by 0.15 eV, which weakens any anomaly that comes from the Fermi surface.", "The sums over the modes are given whether or not the crystal survives to each temperature, and leave out anharmonicity, thermal expansion and the electrons' part.", "The k-points can move a metal's low modes far: in our tests a denser mesh raised one by half in one metal, and made a large imaginary one real in another.", "An instability that the Fermi surface causes between the calculated wavevectors could be missed, as could a weak one to a uniform strain.", "The Debye temperature is that of a Debye spectrum with the same mean frequency, and can lie far from the usual one, which rests on the sound waves.", "The dispersion's lines are in the reciprocal axes of the conventional cell, and run from Γ up to the wave that doubles the primitive cell. A point with * is interpolated, which is least sure for the lowest branches, and can make a real mode imaginary.", "The values leave out spin–orbit coupling."], "values": {"has_imaginary_modes": false, "highest_frequency_cm-1": 507, "optical_frequencies_at_gamma_cm-1": [72, 72, 72, 76, 76, 76, 76, 76, 77, 77, 77, 86, 86, 87, 87, 87, 103, 103, 103, 131, 132, 132, 132, 135, 135, 135, 140, 146, 146, 161, 161, 161, 171, 171, 177, 177, 177, 200, 200, 200, 201, 204, 204, 204, 207, 228, 228, 228, 253, 253, 253, 265, 265, 274, 274, 274, 290, 290, 290, 295, 318, 318, 318, 318, 318, 318, 327, 327, 327, 503, 503, 503, 505, 505, 505], "frequencies_at_zone_boundary_cm-1": {"X": [45, 45, 52, 52, 64, 64, 72, 72, 76, 76, 80, 80, 81, 81, 85, 85, 88, 88, 90, 90, 96, 96, 110, 110, 127, 127, 146, 146, 153, 153, 156, 156, 159, 159, 169, 169, 173, 173, 176, 176, 178, 178, 196, 196, 201, 201, 221, 221, 232, 232, 243, 243, 252, 252, 266, 266, 270, 270, 285, 285, 290, 290, 306, 306, 311, 311, 317, 317, 325, 325, 332, 332, 499, 499, 501, 501, 507, 507], "L": [47, 47, 54, 54, 59, 59, 72, 76, 78, 78, 78, 80, 80, 83, 83, 83, 84, 85, 89, 89, 99, 99, 123, 123, 126, 131, 131, 137, 147, 147, 156, 156, 158, 158, 165, 165, 168, 177, 177, 181, 184, 191, 191, 201, 210, 216, 216, 216, 223, 236, 236, 248, 248, 260, 260, 265, 273, 273, 280, 289, 292, 295, 295, 305, 311, 311, 320, 320, 326, 328, 328, 328, 499, 502, 502, 503, 503, 503]}, "dispersion_cm-1": {"(ζ, 0, 0)": {"ζ = 0": [0, 0, 0, 72, 72, 72, 76, 76, 76, 76, 76, 77, 77, 77, 86, 86, 87, 87, 87, 103, 103, 103, 131, 132, 132, 132, 135, 135, 135, 140, 146, 146, 161, 161, 161, 171, 171, 177, 177, 177, 200, 200, 200, 201, 204, 204, 204, 207, 228, 228, 228, 253, 253, 253, 265, 265, 274, 274, 274, 290, 290, 290, 295, 318, 318, 318, 318, 318, 318, 327, 327, 327, 503, 503, 503, 505, 505, 505], "ζ = 1/2*": [29, 29, 55, 61, 61, 70, 70, 73, 74, 74, 75, 81, 82, 82, 84, 84, 88, 88, 88, 98, 99, 99, 119, 119, 129, 132, 142, 143, 143, 146, 149, 152, 158, 159, 159, 165, 173, 177, 177, 184, 189, 192, 196, 196, 201, 209, 216, 216, 229, 229, 231, 253, 253, 257, 260, 266, 272, 272, 277, 290, 290, 292, 298, 309, 309, 317, 318, 323, 323, 323, 330, 330, 500, 501, 502, 502, 505, 505], "ζ = 1": [45, 45, 52, 52, 64, 64, 72, 72, 76, 76, 80, 80, 81, 81, 85, 85, 88, 88, 90, 90, 96, 96, 110, 110, 127, 127, 146, 146, 153, 153, 156, 156, 159, 159, 169, 169, 173, 173, 176, 176, 178, 178, 196, 196, 201, 201, 221, 221, 232, 232, 243, 243, 252, 252, 266, 266, 270, 270, 285, 285, 290, 290, 306, 306, 311, 311, 317, 317, 325, 325, 332, 332, 499, 499, 501, 501, 507, 507]}, "(ζ, ζ, 0)": {"ζ = 0": [0, 0, 0, 72, 72, 72, 76, 76, 76, 76, 76, 77, 77, 77, 86, 86, 87, 87, 87, 103, 103, 103, 131, 132, 132, 132, 135, 135, 135, 140, 146, 146, 161, 161, 161, 171, 171, 177, 177, 177, 200, 200, 200, 201, 204, 204, 204, 207, 228, 228, 228, 253, 253, 253, 265, 265, 274, 274, 274, 290, 290, 290, 295, 318, 318, 318, 318, 318, 318, 327, 327, 327, 503, 503, 503, 505, 505, 505], "ζ = 1/2*": [37, 43, 56, 58, 61, 61, 69, 75, 75, 76, 76, 80, 82, 83, 83, 86, 87, 88, 89, 92, 97, 100, 117, 119, 128, 129, 137, 141, 148, 149, 152, 157, 159, 160, 162, 164, 167, 179, 180, 180, 184, 187, 195, 197, 206, 213, 218, 218, 227, 232, 238, 247, 250, 260, 261, 264, 272, 273, 279, 289, 290, 295, 297, 307, 311, 313, 317, 319, 327, 328, 328, 328, 499, 502, 502, 503, 503, 504], "ζ = 1": [45, 45, 52, 52, 64, 64, 72, 72, 76, 76, 80, 80, 81, 81, 85, 85, 88, 88, 90, 90, 96, 96, 110, 110, 127, 127, 146, 146, 153, 153, 156, 156, 159, 159, 169, 169, 173, 173, 176, 176, 178, 178, 196, 196, 201, 201, 221, 221, 232, 232, 243, 243, 252, 252, 266, 266, 270, 270, 285, 285, 290, 290, 306, 306, 311, 311, 317, 317, 325, 325, 332, 332, 499, 499, 501, 501, 507, 507]}, "(ζ, ζ, ζ)": {"ζ = 0": [0, 0, 0, 72, 72, 72, 76, 76, 76, 76, 76, 77, 77, 77, 86, 86, 87, 87, 87, 103, 103, 103, 131, 132, 132, 132, 135, 135, 135, 140, 146, 146, 161, 161, 161, 171, 171, 177, 177, 177, 200, 200, 200, 201, 204, 204, 204, 207, 228, 228, 228, 253, 253, 253, 265, 265, 274, 274, 274, 290, 290, 290, 295, 318, 318, 318, 318, 318, 318, 327, 327, 327, 503, 503, 503, 505, 505, 505], "ζ = 1/4*": [27, 27, 47, 66, 66, 66, 66, 73, 76, 76, 77, 81, 82, 82, 85, 85, 85, 88, 88, 97, 101, 101, 125, 125, 129, 131, 131, 141, 145, 145, 149, 149, 158, 158, 162, 171, 171, 177, 177, 180, 192, 193, 193, 201, 207, 212, 213, 213, 226, 231, 231, 252, 252, 260, 262, 262, 274, 274, 276, 291, 292, 292, 292, 310, 313, 313, 320, 320, 325, 327, 328, 328, 501, 502, 502, 504, 504, 504], "ζ = 1/2": [47, 47, 54, 54, 59, 59, 72, 76, 78, 78, 78, 80, 80, 83, 83, 83, 84, 85, 89, 89, 99, 99, 123, 123, 126, 131, 131, 137, 147, 147, 156, 156, 158, 158, 165, 165, 168, 177, 177, 181, 184, 191, 191, 201, 210, 216, 216, 216, 223, 236, 236, 248, 248, 260, 260, 265, 273, 273, 280, 289, 292, 295, 295, 305, 311, 311, 320, 320, 326, 328, 328, 328, 499, 502, 502, 503, 503, 503]}}, "density_of_states": {"bin_width_cm-1": 40, "percent_of_modes": [1, 14, 15, 13, 13, 9, 10, 12, 5, 0, 0, 0, 8]}, "mean_frequency_cm-1": 203, "mean_frequency_by_element_cm-1": {"Mg": 224, "Pt": 91, "B": 482}, "debye_temperature_of_the_mean_frequency_K": 390, "widest_gap_cm-1": 166, "branch_groups": [{"branches": 22, "range_cm-1": [0, 103], "kinetic_energy_percent": {"Pt": 92}}, {"branches": 50, "range_cm-1": [110, 332], "kinetic_energy_percent": {"Mg": 93}}, {"branches": 6, "range_cm-1": [498, 507], "kinetic_energy_percent": {"B": 94}}], "zero_point_energy_meV_per_atom": 37.8, "vibrational_free_energy_meV_per_atom": {"50 K": 37, "100 K": 34, "200 K": 16, "298 K": -12, "600 K": -139, "1000 K": -365}, "vibrational_entropy_J_per_K_mol_atoms": {"50 K": 3.6, "100 K": 10.7, "200 K": 22.8, "298 K": 31.4, "600 K": 47.9, "1000 K": 60.4}, "isochoric_heat_capacity_J_per_K_mol_atoms": {"50 K": 6.7, "100 K": 13.9, "200 K": 20.4, "298 K": 22.6, "600 K": 24.3, "1000 K": 24.7}, "isochoric_specific_heat_at_298_K_J_per_g_K": 0.298, "mean_on_site_force_constant_N_per_m": {"Mg": 79, "Pt": 130, "B": 153}, "rms_displacement_along_one_axis_at_298_K_Å": {"Mg": 0.103, "Pt": 0.087, "B": 0.101}, "rms_displacement_along_one_axis_at_0_K_Å": {"Mg": 0.06, "Pt": 0.034, "B": 0.063}}, "structure": {"origin_choice": 2, "cell": {"a": 12.243}, "sites": [["Mg", "16c", 0, 0, 0], ["Mg", "48f", 0.4245, 0.125, 0.125], ["Pt", "32e", 0.2244, 0.2244, 0.2244], ["B", "8a", 0.125, 0.125, 0.125]], "relaxed_in": "r²SCAN", "starting_structure": "a calculated one from the Materials Project"}, "ground_state": {"method": "r²SCAN", "program": "dft", "energy_above_hull_meV_per_atom": 0, "magnetic_order": "none"}, "notes_on_the_results": {"notes": ["The zone's boundary is listed only where a wave doubles the cell. The softest mode there has 91% of its kinetic energy on Pt. Pt moves furthest."]}, "run_times": {"this_property": ["r²SCAN single point (26 atoms, 128 k-points): 25 s on 4 vCPUs (AMD EPYC).", "r²SCAN single point, 22 runs: from 37 s (26 atoms, 128 k-points) to 1.8 min (52 atoms, 64 k-points) on 16 vCPUs (AMD EPYC), summing to 29 min.", "phonopy, phonon spectrum and thermal properties from given force constants (26 atoms): 3 s on 4 vCPUs (Intel Xeon).", "phonopy, phonon density of states from given force constants (26 atoms): 3 s on 4 vCPUs (Intel Xeon).", "phonopy, phonon dispersion from given force constants (26 atoms): 2 s on 4 vCPUs (Intel Xeon).", "Together these used 7.8 vCPU-hours."]}}